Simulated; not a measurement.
{"formula": "OsTe2", "space_group": "Pa-3", "property": "relaxed structure and ground state", "method": {"name": "PBE+D3", "program": "dft", "in_general": "The crystal is relaxed with density functional theory in a plane-wave PAW code, using PBE+D3, with spin. That is PBE, a GGA functional, with the D3(BJ) correction for dispersion forces. DFT starts from a learned potential's guess (PET-MAD or PET-OMat) where that lies near the starting structure, and from the starting structure too where the guess goes far. A few collinear magnetic orders are tried wherever a moment survives, and the relaxation keeps the starting symmetry unless such an order lowers it. All this is at 0 K, for perfectly ordered crystals, without zero-point energy, spin–orbit coupling or a Hubbard U."}, "values": {"volume_Å3_per_atom": 21.92, "density_g_per_cm3": 11.25, "formation_energy_eV_per_atom": -0.113, "band_gap_eV": 0.0, "magnetic_order": "none"}, "structure": {"cell": {"a": 6.407}, "sites": [["Os", "4a", 0, 0, 0], ["Te", "8c", 0.372, 0.372, 0.372]], "relaxed_in": "PBE+D3", "starting_structure": "a measured one from the Crystallography Open Database", "before_relaxation": {"space_group": "Pa-3", "cell": {"a": 6.397}, "sites": [["Os", "4a", 0, 0, 0], ["Te", "8c", 0.3729, 0.3729, 0.3729]]}}, "measured": ["Measured at an unlisted temperature: a = 6.397 Å (Stingl et al., Zeitschrift für Kristallographie 202, 163, 1992; COD 8104490). The relaxed volume is 0.5% larger. In the measured cell, the relaxed fractional coordinates put every atom within 0.01 Å of its measured place."], "notes_on_the_results": {"notes": ["Relaxed OsTe₂: space group Pa-3, 12 atoms in the primitive cell, 21.92 Å³ per atom, 11.25 g/cm³", "Neighbours: Os has 6 Te at 2.65 Å [OsTe₆ octahedron, angles 85 to 95°]. Te has 3 Os at 2.65 Å and 1 Te at 2.84 Å.", "Formation energy: −0.113 eV per atom, from hcp Os (space group P6_3/mmc) and trigonal Te (space group P3_121).", "Magnetism: no moments. No lower state came from starting with parallel spins.", "Band gap (PBE+D3): none, as the valence and conduction bands overlap, by at least 0.19 eV. The density of states at the Fermi level, averaged over about 0.1 eV, is 0.05 per eV per atom."]}, "run_times": {"this_calculation": ["PBE+D3 single point, 5 runs (12 atoms): from 4 s (128 k-points, light settings) to 9 s (432 k-points) on 4 vCPUs (AMD EPYC), summing to 38 s.", "PBE+D3 relaxation (12 atoms, 128 k-points, 6 steps): 13 s on 4 vCPUs (AMD EPYC).", "PBE+D3 single point with band energies, 2 runs (12 atoms, 250 k-points): 8 s (bands at 9 k-points) and 13 s (bands at 60 k-points) on 4 vCPUs (AMD EPYC).", "PBE+D3 single point with band energies (12 atoms, 250 k-points, bands at 196 k-points): 8 s on 16 vCPUs (AMD EPYC).", "s-dftd3, D3 dispersion energies at several volumes (12 atoms): 1 s on 4 vCPUs (AMD EPYC).", "Together these used 7.0 vCPU-minutes."]}}